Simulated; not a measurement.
{"formula": "CaNi2In", "space_group": "Pmma", "property": "plasma frequency and Fermi velocity", "method": {"name": "r²SCAN", "program": "The DFT code and BoltzTraP2 26.3.1", "known_error": "In our tests on 28 metals, its plasma frequencies missed the measured ones by 13% in the median and were mostly too high, most of all in the magnets Fe and FeSn, at 1.7 and 2.6 times the measured."}, "notes": ["BoltzTraP2 interpolated the bands from 595 irreducible k-points. The sums over the Fermi surface are at 300 K, without spin–orbit coupling. The plasma frequency is Drude's, unscreened. All electrons are taken to have one mean free path λ, which isn't calculated. Correlations that make electrons heavier are left out."], "values": {"plasma_frequency_eV": 4.18, "rms_fermi_velocity_1e5_m_per_s": 4.18, "resistivity_times_mean_free_path_1e-16_ohm_m2": 12.8, "lowest_plasma_frequency_eV": 3.75, "highest_plasma_frequency_eV": 4.7, "resistivity_times_mean_free_path_along_best_axis_1e-16_ohm_m2": 10.4, "resistivity_times_mean_free_path_along_worst_axis_1e-16_ohm_m2": 15.6}, "structure": {"cell": {"a": 5.054, "b": 4.01, "c": 7.077}, "sites": [["Ca", "2e", 0.25, 0, 0.2877], ["Ni", "2b", 0, 0.5, 0], ["Ni", "2e", 0.25, 0, 0.906], ["In", "2f", 0.25, 0.5, 0.6647]], "relaxed_in": "r²SCAN", "starting_structure": "a calculated one, made by putting other elements into a structure from the Materials Project or the Crystallography Open Database and relaxing it with the learned potential PET-OMat"}, "ground_state": {"method": "r²SCAN", "program": "dft", "energy_above_hull_meV_per_atom": 7, "magnetic_order": "none"}, "notes_on_the_results": {"notes": ["The plasma frequency is 4.70 eV along a, 4.02 along c and 3.75 along b, with a root mean square of 4.18. On their own k-mesh, these sums have 0.68 states per eV and atom at the Fermi level.", "The resistivity times λ is 10.4 × 10⁻¹⁶ Ω m² along a, 13.6 along b and 15.6 along c, with a harmonic mean of 12.8."]}, "run_times": {"this_property": ["r²SCAN single point with band energies (8 atoms, 300 k-points, bands at 96 k-points): 25 s on 4 vCPUs (AMD EPYC).", "r²SCAN single point with band energies, 4 runs (8 atoms, 300 k-points): from 11 s (bands at 246 k-points) to 26 s (bands at 320 k-points) on 16 vCPUs (AMD EPYC), summing to 72 s.", "BoltzTraP2, band interpolation and Boltzmann transport, 3 runs (8 atoms, 6 bands): from 7 s (96 irreducible k-points) to 9 s (595 irreducible k-points) on 4 vCPUs (AMD EPYC), summing to 23 s.", "Together these used 22 vCPU-minutes."]}}